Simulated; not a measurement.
{"formula": "Ga4SiO8", "space_group": "C2/m", "property": "point defect", "of": {"defect": "Mg on Ga's site", "site": ["Ga", "4i", 0.2435, 0, 0.6434]}, "method": {"name": "r²SCAN supercell at one k-point, searched from several starting structures in PBEsol, relaxed in VASP, given its energies by single points in our DFT code, corrected for its size, and set against HSE06's band edges", "program": "VASP 6.6.1 for the supercells' structures, with our DFT code for their energies, our DFT code for the band edges and the permittivity, and pydefect 0.10.1 for the correction", "known_error": "Twenty-four acceptors' levels were 0.26 eV from measured ones on average, and mostly too deep, and localised holes were up to 0.8 eV too deep; formation energies were 0.5 eV off for Schottky and Frenkel pairs, nearly all in halides, and a like calculation of neutral oxygen vacancies was 0.8 eV off. All those tests but the oxygen vacancies' had VASP's energies for the supercells, and not our DFT code's. The cells weren't relaxed again in our DFT code, which would usually change the energies only slightly. A capture's relaxation and emission peak are more sensitive to that."}, "notes": ["The remaining notes are on the crystal's structure and ground state.", "The gap in r²SCAN is typically 20 to 30% too narrow, by our tests."], "caution": "Some of these results are doubtful; see the notes after them.", "values": {"host_band_gap_eV": 4.59, "stable_charges": [0, -1], "further_charges_may_be_stable": true, "transition_levels": [{"charges": "0/-1", "above_valence_band_eV": 1.29, "below_conduction_band_eV": 3.3, "kind": "hole localised at the defect"}], "formation_energy_with_fermi_level_at_valence_band_top_eV": {"0": 1.72, "-1": 3.01}, "formation_energy_with_fermi_level_in_mid_gap_eV": 0.71, "growth_for_these_energies": {"favours_the_defect": "most", "chemical_potentials_from_elements_at_0_K_eV": {"Mg": -5.21, "Ga": -3.57}, "in_equilibrium_with": ["the phases into which the crystal would decompose, in its place", "O₂ gas at 1000 K and 1 bar", "solid Ga₂O₃ from the Materials Project", "solid MgGa₂O₄ from OQMD"]}, "unpaired_electrons": {"0": 1, "-1": 0}, "capture_of_a_carrier": {"charge_before": 0, "captures": "electron", "zero_phonon_line_eV": 3.3, "relaxation_energy_eV": 1.18, "mean_phonon_energy_meV": 71, "huang_rhys_factor": 16.6, "classical_barrier_to_nonradiative_capture_eV": 0.96, "emission_peak_if_radiative_eV": 2.12, "emission_width_at_300_K_eV": 0.72}}, "structure": {"cell": {"a": 12.291, "b": 2.942, "c": 9.311, "beta": 126.2}, "sites": [["Ga", "4i", 0.2435, 0, 0.6434], ["Ga", "4i", 0.461, 0, 0.2774], ["Si", "2a", 0, 0, 0], ["O", "4i", 0.1156, 0, 0.7031], ["O", "4i", 0.1523, 0, 0.2066], ["O", "4i", 0.3544, 0, 0.5367], ["O", "4i", 0.4447, 0, 0.0681]], "relaxed_in": "r²SCAN", "starting_structure": "a calculated one from the Alexandria database"}, "ground_state": {"method": "r²SCAN", "program": "our DFT code", "energy_above_hull_meV_per_atom": 65, "magnetic_order": "none"}, "notes_on_the_results": {"notes": ["Charges from +1 to −1 were calculated, in a supercell of 78 atoms whose images lie 9.6 Å apart. There, at one mean-value k-point, away from Γ, VASP relaxed ten defect structures with PBEsol, and then, with r²SCAN, the best at each charge that the defect held. A relaxation stops, often at its first step in the second functional, once it is predicted to gain under 4 meV more in the first or 8 meV in the second, and that gain is counted. One that runs out of steps may have up to 50 meV left. The size correction (after Kumagai and Oba) uses a static permittivity of 8.8 to 12.5 by axis. Of two sites it is on the one that is lowest at a charge of −1, by 0.19 eV in PBEsol. Its other charges were started only there, and on another site its levels may differ.", "Aligned by the mean electrostatic potential, HSE06's valence-band top lies 0.88 eV below r²SCAN's, and its conduction-band bottom 0.33 eV above r²SCAN's, whose gap is 3.38 eV with the supercell's settings. Unless it is said below, a deep level stays put while those edges move, so its depth changes by that edge's shift.", "The formation energies and levels are from single points in our DFT code with r²SCAN, at the same k-point, on the structures that VASP relaxed: the perfect cell's and the defect's at charges of +1 and −1, and also as the trapped hole distorts it. The elements' energies are our DFT code's too, as the chemical potentials are. The structures, the spins, the orbitals that decide which states count and the relaxation that follows a capture are VASP's. So are r²SCAN's own gap and band edges above, and the energy by which the perfect crystal traps a carrier, which therefore compares only roughly with the energies here.", "At the level (0/−1) the hole is localised on a single O (one with 1 Ga, 1 Mg and 1 Si neighbours). Its energy is taken from the orbital that it empties, in the distorted cell with that orbital filled, since r²SCAN would spread it out, and moves with the valence-band top from r²SCAN to HSE06. It isn't known whether the defect can turn positive, since no starting structure put a second hole into the first one's distortion.", "At a charge of −1, it has 6 O at 1.96 to 2.17 Å, where Ga had 6 O at 1.91 to 2.11 Å. At a charge of 0 the defect has the localised hole. 72% of its orbital is on one O, with 6% on another O nearby. The first O's bond to Si, of 1.67 Å, lengthens by 0.09 Å, its bond to Ga, of 1.88 Å, lengthens by 0.11 Å, and its bond to Mg, of 1.97 Å, lengthens by 0.08 Å.", "These energies put the crystal 65 meV per atom above its competing phases of other formulas, so it is taken as level with them, which narrows the chemical potentials' range or fixes them.", "At a charge of 0 the defect can capture an electron from the conduction-band bottom, which frees 3.30 eV. The atoms then move, by 1.8 amu^½ Å in mass-weighted distance, and give 1.18 eV to phonons, so the emission peaks at 2.12 eV. Of that relaxation, 0.38 eV is the correction for the cell's size, mostly for the ions' polarisation beyond it. The motion and its forces are only those within the cell. By the forces that set off that motion, the phonons' mean energy is 71 meV, and so the Huang–Rhys factor is 17. That makes the band 0.68 eV wide at half its height in the cold, and 0.72 eV at 300 K. The two states' parabolas cross 0.96 eV up, which is the classical barrier to capture without light. Any error in HSE06's gap passes into these energies. Stiff modes rule the phonons' mean energy, so the Huang–Rhys factor is a lower bound. In our tests in GaN, this method's emission peaks were 0.15 to 0.9 eV too low.", "By this method a hole also traps itself in the perfect crystal, by 0.70 eV, so no more than the rest of its depth binds it to the defect.", "With the Fermi level at the valence-band top, the formation energy is 3.40 eV at a charge of +1. By these runs that charge is never stable, and in a larger cell the defect may not keep it.", "O₂ is taken as no richer than at 1000 K and 1 bar, and all else is at 0 K. With the Fermi level less than 1.58 eV below the conduction-band bottom its energy is below zero, so it would form until it had pushed the Fermi level back. No growth is in equilibrium with so unstable a crystal. Its own atoms' chemical potentials are on average 0.07 eV higher than those that are used, and one element's may be many times that, which would shift the formation energies, but not the levels.", "Only the nearest neighbours are listed, so longer bonds may be left out. HSE06 often makes so wide a gap too narrow, by a few tenths of an eV or, in the widest, by over 2 eV, so levels may lie further from one edge or both than is given, and one just inside the true gap may be missed. The edges' error also passes into the formation energies of charged states, and of those with a shallow or localised carrier."]}, "run_times": {"this_property": ["Our DFT code, r²SCAN single point (13 atoms, 81 k-points): 6 s on 4 vCPUs (AMD EPYC).", "Our DFT code, HSE06 single point with band energies (13 atoms, 48 k-points, bands at 1 k-point): 34 s on 16 vCPUs (AMD EPYC).", "Our DFT code, r²SCAN single point with band energies (13 atoms, 144 k-points, bands at 4 k-points): 9 s on 4 vCPUs (AMD EPYC).", "Our DFT code, r²SCAN DFPT Γ-point phonons, permittivity and Born charges with their ground state (13 atoms, 81 k-points, further k-points of its own for the field's response): 24 s on 16 vCPUs (AMD EPYC).", "pydefect, finite-size charge corrections, 19 runs: 2 to 3 s each on 4 vCPUs (AMD EPYC), summing to 43 s.", "Our DFT code, r²SCAN single point, 4 runs (78 atoms, 1 k-point): from 22 s to 40 s (charged cell) on 4 vCPUs (Intel Xeon), summing to 2.0 min.", "Our DFT code, r²SCAN single point with band energies (13 atoms, 144 k-points, bands at 16 k-points): 25 s on 4 vCPUs (Intel Xeon).", "Its runs, timed or not, include those on the perfect crystal, and any on an element, but not those behind its hull of competing phases."]}}